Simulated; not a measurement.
{"formula": "Ba3Mg2", "space_group": "P-3m1", "property": "electric field gradients and quadrupole couplings", "method": {"name": "r²SCAN", "program": "dft", "known_error": "In our tests on 74 crystals, none a known magnet or with a U, 83 quadrupole couplings lay typically 10% from the measured ones, but small ones can be far off, and in four salts with nearly degenerate d orbitals Fe's Mössbauer splittings were mostly 1.6 to 3 times too large."}, "notes": ["The gradients are for atoms at rest. Vzz is the tensor's principal value of largest size. A coupling is the size of eQVzz/h, for the isotope's tabulated quadrupole moment Q (Stone, IAEA, INDC(NDS)-0833, 2021). A site's number counts its element's sites in the structure's order.", "The gradients are those of the magnetic state, whose order, uneven filling of the orbitals or slight distortion can give a site a gradient or an asymmetry that the structure's symmetry forbids. Where it makes a site's atoms differ, the largest is given. An NQR line leaves out the hyperfine field of that order, which would split it."], "caution": "Some of these results are doubtful; see the notes after them.", "structure": {"cell": {"a": 6.134, "c": 7.592}, "sites": [["Ba", "1a", 0, 0, 0], ["Ba", "2d", "1/3", "2/3", 0.3424], ["Mg", "2d", "1/3", "2/3", 0.8671]], "relaxed_in": "r²SCAN", "starting_structure": "a calculated one from the Alexandria database"}, "values": {"sites": {"Ba1": {"Vzz_1e21_V_per_m2": 8.59, "asymmetry": 0.0, "isotope": "137Ba", "quadrupole_coupling_size_MHz": 49.0, "highest_NQR_line_MHz": 24.5}, "Ba2": {"Vzz_1e21_V_per_m2": -3.66, "asymmetry": 0.0, "isotope": "137Ba", "quadrupole_coupling_size_MHz": 20.9, "highest_NQR_line_MHz": 10.4}, "Mg": {"Vzz_1e21_V_per_m2": 0.06, "asymmetry": 0.0, "Vzz_axis": "along c (towards a neighbouring Ba)", "isotope": "25Mg", "quadrupole_coupling_size_MHz": 0.266, "highest_NQR_line_MHz": 0.08}}}, "ground_state": {"method": "r²SCAN", "program": "dft", "energy_above_hull_meV_per_atom": 79, "magnetic_order": "ferromagnetic", "kind_of_order_is_decided_in_this_method": false}, "notes_on_the_results": {"notes": ["At Ba1 and Ba2, a coarser mesh of k-points may change the gradient by up to a quarter, or by 0.04 × 10²¹ V/m² where it is small.", "The remaining notes are on the crystal's structure and ground state.", "Another structure of this formula, one from Alexandria in space group P4/mmm, lies 58 meV per atom below the crystal.", "The magnetic order is undecided, since a rougher run with opposed spins, which are slight within the atomic spheres, ended near or below parallel spins and wasn't followed up. DFT often gives a metal weak moments that the real one lacks, so this one's may not be real."]}, "run_times": {"this_property": ["r²SCAN single point with electric field gradients, 2 runs (5 atoms, spin-polarised): 34 s (972 k-points) and 58 s (1,764 k-points) on 16 vCPUs."]}}